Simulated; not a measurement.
{"formula": "Ca2ScRh4Sb3", "space_group": "P-4m2", "property": "relaxed structure and formation energy", "method": {"name": "r²SCAN", "program": "dft", "known_error": "On compounds other than oxides and halides in our tests, it missed measured formation enthalpies by 0.06 eV per atom and volumes by 1.6% on average. Its competing phases and elements may have used any of our builds. Put on one zero, their energies agreed within 0.13 meV per atom in nine of ten, but about one magnetic run in fifty ended in another state."}, "notes": ["A learned potential took the relaxation's first steps, and DFT finished it. No distortion of lower symmetry was looked for, except any that an order of spins or orbitals brings, so the crystal may be unstable against one.", "The values with spin–orbit coupling rest on a further run, with no atom moved. All the others leave it out.", "The hull is built from a list of measured and predicted phases of these elements, in the same method. Most of those were relaxed by a learned potential and then loosely by DFT, which in a few left the potential's cell as it was.", "In our tests the cohesive energies of 22 transition metals missed by 0.4 eV per atom on average, and a compound carries its elements' errors in proportion.", "The states at the Fermi level are averaged over about 0.1 eV.", "A label such as Rh1 counts that element's sites, in the structure's order.", "Our list of phases has no other structure of this formula, so none was compared."], "values": {"formation_energy_eV_per_atom": -0.867, "energy_above_hull_meV_per_atom": 50, "cohesive_energy_eV_per_atom": 4.63, "band_gap_eV": 0.0, "states_at_fermi_level_per_eV_per_atom": 0.54, "unenhanced_sommerfeld_coefficient_mJ_per_K2_per_mol_of_atoms": 1.28, "density_g_per_cm3": 7.19, "volume_Å3_per_atom": 20.83, "magnetic_order": "none", "formation_energy_with_spin_orbit_eV_per_atom": -0.862, "band_gap_with_spin_orbit_eV": 0.0, "states_at_fermi_level_with_spin_orbit_per_eV_per_atom": 0.53, "dimensions_of_bonding": 3, "is_polar": false, "nearest_neighbours_Å": {"Rh–Sb": 2.56, "Sc–Rh": 2.67, "Ca–Sb": 3.28}, "neighbours": {"Ca": "6 Sb (4 at 3.28 and 2 at 3.62 Å), 8 Rh (4 at 3.32 and 4 at 3.47 Å) and 2 Sc at 3.62 Å [1 more Sb at 4.22 Å]", "Sc": "4 Rh at 2.67 Å, 4 Sb at 3.04 Å and 4 Ca at 3.62 Å [distorted cuboctahedron]", "Rh1 and Rh2": "4 Sb at 2.62 Å, 4 Rh at 3.04 Å and 4 Ca at 3.47 Å", "Rh3": "3 Sb (1 at 2.56 and 2 at 2.67 Å), 2 Sc at 2.67 Å and 4 Ca at 3.32 Å", "Sb1": "4 Rh at 2.67 Å, 4 Sc at 3.04 Å and 4 Ca at 3.62 Å [distorted cuboctahedron]", "Sb2": "5 Rh (1 at 2.56 and 4 at 2.62 Å) and 4 Ca at 3.28 Å"}, "lowest_mixture_of_other_formulas": [{"formula": "Ca4Rh7Sb6", "space_group": "Im-3m", "share_of_atoms": 0.495, "formation_energy_eV_per_atom": -0.829, "structure_is_from": "Alexandria"}, {"formula": "Sc2Rh5Sb", "space_group": "Pbam", "share_of_atoms": 0.257, "formation_energy_eV_per_atom": -0.864, "structure_is_from": "Alexandria"}, {"formula": "Ca16Sb11", "space_group": "P-42_1m", "share_of_atoms": 0.141, "formation_energy_eV_per_atom": -1.225, "structure_is_from": "Alexandria"}, {"formula": "ScRhSb", "space_group": "F-43m", "share_of_atoms": 0.107, "formation_energy_eV_per_atom": -1.05, "structure_is_from": "OQMD"}], "energy_above_that_mixture_meV_per_atom": 50}, "structure": {"cell": {"a": 4.298, "c": 11.28}, "sites": [["Ca", "2g", 0, 0.5, 0.2585], ["Sc", "1a", 0, 0, 0], ["Rh", "1c", 0.5, 0.5, 0.5], ["Rh", "1d", 0, 0, 0.5], ["Rh", "2g", 0, 0.5, 0.8598], ["Sb", "1b", 0.5, 0.5, 0], ["Sb", "2g", 0, 0.5, 0.6327]], "relaxed_in": "r²SCAN", "before_relaxation": {"source": "a calculated one from the Alexandria database", "space_group": "P-4m2", "cell": {"a": 4.305, "c": 11.446}, "sites": [["Ca", "2g", 0, 0.5, 0.258], ["Sc", "1a", 0, 0, 0], ["Rh", "1c", 0.5, 0.5, 0.5], ["Rh", "1d", 0, 0, 0.5], ["Rh", "2g", 0, 0.5, 0.8593], ["Sb", "1b", 0.5, 0.5, 0], ["Sb", "2g", 0, 0.5, 0.6332]]}}, "notes_on_the_results": {"notes": ["The formation energy is relative to fcc Ca, hcp Sc (ferromagnetic in r²SCAN, unlike the real metal; the moments lower that metal by about 40 meV per Sc atom), fcc Rh and rhombohedral Sb.", "No lower state came from starting with parallel or opposed spins."]}, "run_times": {"relaxation_and_ground_state": ["The learned potential PET-MAD, first guess at the structure, which DFT may not use (10 atoms): 15 s on 4 vCPUs (AMD EPYC).", "r²SCAN single point, 8 runs: from 9 s (10 atoms, 144 k-points, light settings) to 37 s (20 atoms, 72 k-points, spin-polarised, light settings) on 4 vCPUs (AMD EPYC), summing to 2.5 min.", "r²SCAN single point, 2 runs (20 atoms, 72 k-points, spin-polarised, light settings): 22 to 27 s each on 16 vCPUs (AMD EPYC).", "r²SCAN relaxation (10 atoms, 196 k-points, 5 steps): 10 s on 16 vCPUs (AMD EPYC).", "r²SCAN single point with band energies (10 atoms, 256 k-points, bands at 121 k-points): 11 s on 16 vCPUs (AMD EPYC).", "r²SCAN single point with density of states (10 atoms, 147 k-points, 1,176-point k-mesh for the density of states): 12 s on 16 vCPUs (AMD EPYC).", "r²SCAN+SOC single point with density of states (10 atoms, 147 k-points, 1,176-point k-mesh for the density of states): 40 s on 16 vCPUs (AMD EPYC).", "Together these used 43 vCPU-minutes."]}}